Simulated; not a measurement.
{"formula": "AlPO4", "space_group": "C2", "property": "band gap under pressure", "method": {"name": "r²SCAN, from cells of slightly less and more volume with the shape and atoms relaxed, at 0 K", "program": "dft", "known_error": "In our tests of r²SCAN on nine mostly stiff crystals without moments, the gap's dE/d ln V was on average 1.0 eV from the measured one and its dE/dP 7 meV per GPa, though a soft crystal's error per GPa can be many times that."}, "notes": ["The remaining notes are on the crystal's structure and ground state.", "A real form can lie above another if it is made at high pressure or temperature. DFT can also misrank two forms, as r²SCAN puts rutile above anatase, and hcp Co above bcc.", "The gap in r²SCAN is typically 20 to 30% too narrow, by our tests."], "caution": "Some of these results are doubtful; see the notes after them.", "structure": {"cell": {"a": 16.667, "b": 5.137, "c": 13.603, "beta": 91.35}, "sites": [["Al", "4c", 0.0494, 0, 0.2315], ["Al", "4c", 0.1483, 0.3942, 0.537], ["Al", "4c", 0.1679, 0.512, 0.9148], ["P", "4c", 0.054, 0.5002, 0.731], ["P", "4c", 0.146, 1.0114, 0.0391], ["P", "4c", 0.1649, 0.8946, 0.4129], ["O", "4c", 0.014, 0.3169, 0.2419], ["O", "4c", 0.0262, 0.7815, 0.7413], ["O", "4c", 0.0809, 0.9497, 0.1121], ["O", "4c", 0.0772, 0.4512, 0.6249], ["O", "4c", 0.1401, 0.6189, 0.4414], ["O", "4c", 0.1322, 0.0848, 0.4888], ["O", "4c", 0.1337, 0.2877, 1.0001], ["O", "4c", 0.1272, 0.4536, 0.7986], ["O", "4c", 0.1313, 0.9569, 0.3109], ["O", "4c", 0.1399, 0.8215, 0.9528], ["O", "4c", 0.2283, 0.987, 0.0908], ["O", "4c", 0.2438, 0.4171, 0.5902]], "relaxed_in": "r²SCAN", "starting_structure": "a measured one from the Crystallography Open Database"}, "values": {"gap_slope_with_pressure_meV_per_GPa": 93.2, "gap_slope_with_log_volume_eV": -0.99, "least_direct_gap_slope_with_log_volume_eV": -0.91, "hydrostatic_bulk_modulus_GPa": 10.6}, "measured": ["Measured on AlPO4 (berlinite, P3121): bulk modulus 29.3 GPa (298 K, adiabatic, constant electric field).", "Measured on AlPO4 (α-quartz type, P3121): bulk modulus 29.3 GPa (298 K, adiabatic, Hill average from single-crystal constants, ultrasonic pulse)."], "ground_state": {"method": "r²SCAN", "program": "dft", "energy_above_hull_meV_per_atom": 14, "band_gap_eV": 6.34, "magnetic_order": "none"}, "notes_on_the_results": {"notes": ["With 2% less and more volume (steps of 0.02 in ln V), and the shape and atoms relaxed, the pressure changes by +0.22 and −0.20 GPa, which is a bulk modulus of 10.6 GPa. Each 1% of volume changes a by 0.49%, b by 0.19% and c by 0.32%, and the angles too.", "The r²SCAN gap changes by +19 meV when squeezed and by −20 meV when stretched, so dE/d ln V is −0.99 eV and dE/dP is 93.2 meV per GPa.", "The least direct gap changes by +17 meV when squeezed and by −19 meV when stretched, so its dE/d ln V is −0.91 eV and its dE/dP is 85.4 meV per GPa.", "A slope of under 1 eV in the volume is within the method's error, so even its sign is unsure.", "The remaining notes are on the crystal's structure and ground state.", "The crystal's relaxation moved far from the starting structure.", "The crystal lies 14 meV per atom above another structure of this formula, a measured one (COD 9010367) in space group P3_121."]}, "run_times": {"this_property": ["r²SCAN relaxation in a fixed cell, 9 runs (36 atoms, 80 k-points): from 34 s (2 steps) to 1.7 min (5 steps) on 16 vCPUs (AMD EPYC), summing to 9.1 min.", "r²SCAN single point with band energies, 3 runs (36 atoms, 24 k-points, bands at 23 k-points): 16 to 17 s each on 16 vCPUs (AMD EPYC), summing to 50 s.", "Together these used 2.6 vCPU-hours."]}}